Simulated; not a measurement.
{"material": "TaAl₃ on 3C-SiC(110)", "family": "contacts to silicon carbide", "design": {"semiconductor": "3C-SiC", "face": "(110)", "contact": "TaAl3"}, "name": "TaAl₃ on 3C-SiC(110)", "semiconductor": "3C-SiC", "semiconductor_face": "(110)", "contact": "TaAl3", "contact_structure": "relaxed from COD 4312726", "contact_space_group": "I4/mmm", "spin": "none, so any magnetic order is left out", "terminating_element": null, "segregated_element": null, "method": "Periodic cells of alternating semiconductor and contact, each with two interfaces and its own orientation of the contact, which takes the strain. The learned potential PET-MAD chose each cell's endings and arrangement. Our DFT code then relaxed all but the semiconductor's middle in r²SCAN (PAW, 480 eV). A barrier joins r²SCAN's Fermi level to the bulk's HSE06 band edges through the electrostatic potential in that middle, with spin–orbit coupling in the valence edge. It and the interface energy are means of the cell's two interfaces. The interface energy is against the bulk semiconductor and the strained contact, whose strain energy is the learned potential's, at the chemical potentials given, which are in the middle of any range that is left free, and against the pure element for any added atoms. That with no reservoir has each cell at the potentials that favour it least, of those that the two crystals allow. A relaxation has settled once its forces are under 0.12 eV/Å and the next step promises under 0.03 eV, or once they are under 0.35 eV/Å and two steps have gained under 0.03 eV.", "check_against_measurements": {"summary": "This method failed its comparison with measurements on such contacts. Against 8 published barriers of cleanly laid or reacted contacts on bare 6H-SiC, it was 0.39 eV off (root mean square), and 0.18 eV too high on average. Seven more, on oxygen-covered 3C-SiC, were 0.71 eV too low. Over all 15, the difference between two contacts was 0.51 eV off, which is worse than the 0.41 eV of predicting none, and had the right sign in only 12 of 23 pairs that differ by 0.2 eV or more. Most compounds, and interface energies, are unchecked. The calculated gaps are 0.11 to 0.14 eV under the measured ones in Hara's thesis (Kyoto University). So these values are this method's, and aren't known to be a real contact's.", "properties": {}}, "notes": ["every interface is clean and at 0 K; the search lets the outer 3 to 4 Å of each crystal mix, which for a reactive metal can take up most or all of the contact, as that may be only 11 Å thick", "the search is short and can miss the lowest arrangement, and the barriers have no image lowering or band bending", "the k-mesh is shifted to leave out the zone's centre, so states at a band's very edge aren't sampled; a negative barrier means that the Fermi level lies in the band, and its size is rough", "VASP supplied the band edges' small steps from the k-mesh to the true extrema, and the spin–orbit shift"], "electron_barrier_eV": 0.75, "hole_barrier_eV": 1.47, "hse06_band_gap_eV": 2.22, "interface_energy_J_per_m2": 2.52, "interface_energy_with_no_reservoir_J_per_m2": 2.69, "values_are": "means over the cells", "cells_without_a_result": 0, "barrier_standard_error_eV": 0.19, "barrier_standard_error_is": "from the 0.27 eV by which such a contact's cells usually scatter", "chemical_potentials_against_the_elements_eV": {"Si": -0.36, "C": -0.36, "Ta": -0.74, "Al": -0.25}, "cells": [{"contact_face": "(110)", "contact_strains_percent": [1.9, -5.0], "area_angstrom2": 67.0, "formula": "C70Al48Si70Ta14", "electron_barrier_eV": 0.87, "hole_barrier_eV": 1.35, "interface_energy_J_per_m2": 2.57, "k_mesh": [6, 2, 1], "largest_force_eV_per_angstrom": 0.051, "relaxation_settled": true, "thickest_mixed_layer_angstrom": 0.0, "contact_atoms": 62, "contact_atoms_over_3.6_angstrom_from_the_semiconductors": 42, "structure_from_the_learned_potential": {"lattice_angstrom": [[3.079, 4.354, 0.0], [-9.236, 8.707, 0.0], [2.049, -0.008, 36.602]], "species": ["Al", "Ta", "Ta", "Ta", "Al", "Al", "Al", "Al", "Al", "Al", "Al", "Al", "Ta", "Al", "Al", "Al", "C", "Si", "Si", "Si", "C", "C", "C", "Si", "C", "Si", "Si", "C", "C", "C", "Si", "Si", "Si", "C", "Si", "C", "C", "Si", "Si", "Si", "C", "C", "Si", "C", "Si", "C", "Si", "C", "C", "C", "Si", "C", "Si", "Si", "C", "Si", "Si", "C", "Si", "C", "Si", "C", "Si", "C", "Si", "C", "Si", "C", "Si", "C", "Si", "C", "Si", "C", "Si", "C", "Si", "C", "Si", "C", "Si", "C", "Si", "C", "Si", "C", "Si", "C", "Si", "C", "Si", "C", "Si", "C", "Si", "C", "Si", "C", "Si", "C", "Si", "C", "Si", "C", "Si", "C", "Si", "C", "Si", "C", "Si", "C", "Si", "C", "Si", "C", "Si", "C", "Si", "C", "Si", "C", "Si", "C", "Si", "C", "Si", "C", "Si", "C", "Si", "C", "Si", "C", "Si", "C", "C", "Si", "C", "Si", "Si", "Si", "C", "C", "C", "Si", "Si", "C", "Si", "C", "C", "C", "Si", "Si", "Si", "C", "Al", "Al", "Al", "Ta", "Al", "Al", "Al", "Al", "Al", "Al", "Al", "Al", "Ta", "Ta", "Ta", "Al", "Al", "Al", "Al", "Al", "Al", "Al", "Al", "Al", "Al", "Ta", "Ta", "Ta", "Al", "Al", "Al", "Al", "Al", "Al", "Al", "Al", "Al", "Ta", "Ta", "Ta", "Al", "Al", "Al", "Al", "Al", "Al"], "cartesian_positions_angstrom": [[0.087, 2.119, -15.985], [-3.524, 4.294, -15.731], [-5.601, 8.607, -15.737], [1.615, 4.307, -15.718], [-2.066, 6.534, -15.552], [-4.01, 10.738, -15.506], [-8.117, 8.668, -14.499], [-6.635, 10.808, -14.513], [-0.882, 4.402, -14.505], [-2.378, 2.236, -14.426], [-4.627, 6.4, -14.348], [-2.926, 8.511, -13.742], [0.116, 2.236, -13.414], [-5.628, 8.87, -13.01], [-3.051, 4.668, -13.001], [2.004, 4.281, -12.844], [-3.066, 7.741, -11.701], [-1.6, 6.529, -11.631], [-4.573, 6.592, -11.63], [-4.687, 10.921, -11.606], [-6.175, 7.597, -11.578], [-3.131, 3.251, -11.557], [0.056, 3.248, -11.525], [-1.581, 2.236, -11.506], [-6.204, 11.969, -11.415], [-7.631, 10.822, -11.38], [-3.068, 8.756, -10.112], [-4.598, 5.475, -10.071], [-1.557, 5.433, -10.053], [-4.629, 9.798, -10.033], [-0.001, 4.357, -10.031], [-3.099, 4.346, -10.029], [-6.142, 8.664, -10.008], [1.532, 5.449, -9.989], [-0.01, -0.006, -9.948], [-7.686, 9.725, -9.91], [-3.07, 7.643, -8.537], [-1.545, 6.538, -8.504], [-4.604, 6.543, -8.503], [-4.622, 10.875, -8.476], [-0.001, 3.27, -8.475], [-3.086, 3.27, -8.476], [-1.546, 2.189, -8.456], [-6.153, 7.6, -8.464], [1.54, 2.171, -8.424], [-6.165, 11.963, -8.423], [-3.073, 8.711, -6.963], [-4.611, 5.449, -6.953], [-1.543, 5.45, -6.948], [-4.619, 9.787, -6.934], [-3.08, 4.358, -6.937], [1.538, 5.446, -6.921], [-0.003, 4.362, -6.933], [-6.157, 8.697, -6.927], [-7.699, 9.787, -6.901], [-0.003, -0.002, -6.903], [-4.617, 10.878, -5.39], [-6.156, 7.613, -5.387], [-1.54, 6.533, -5.397], [-3.08, 3.27, -5.392], [-4.615, 6.53, -5.399], [-3.077, 7.624, -5.406], [-7.698, 10.885, -5.377], [-6.158, 11.967, -5.375], [-1.542, 2.182, -5.385], [-0.002, 3.269, -5.391], [-6.157, 8.708, -3.848], [-4.618, 9.796, -3.848], [-3.079, 4.354, -3.848], [-1.539, 5.442, -3.848], [-3.079, 8.708, -3.848], [-4.618, 5.442, -3.848], [-9.236, 8.708, -3.848], [-7.696, 9.796, -3.848], [0.0, 4.354, -3.848], [1.539, 5.442, -3.848], [-4.618, 10.884, -2.309], [-6.157, 7.619, -2.309], [-1.539, 6.531, -2.309], [-3.079, 3.265, -2.309], [-4.618, 6.531, -2.309], [-3.079, 7.619, -2.309], [-7.696, 10.884, -2.309], [-6.157, 11.973, -2.309], [-1.539, 2.177, -2.309], [0.0, 3.265, -2.309], [-6.157, 8.708, -0.77], [-4.618, 9.796, -0.77], [-3.079, 4.354, -0.77], [-1.539, 5.442, -0.77], [-3.079, 8.708, -0.77], [-4.618, 5.442, -0.77], [-9.236, 8.708, -0.77], [-7.696, 9.796, -0.77], [0.0, 4.354, -0.77], [1.539, 5.442, -0.77], [-4.618, 10.884, 0.77], [-6.157, 7.619, 0.77], [-1.539, 6.531, 0.77], [-3.079, 3.265, 0.77], [-4.618, 6.531, 0.77], [-3.079, 7.619, 0.77], [-7.696, 10.884, 0.77], [-6.157, 11.973, 0.77], [-1.539, 2.177, 0.77], [0.0, 3.265, 0.77], [-6.157, 8.708, 2.309], [-4.618, 9.796, 2.309], [-3.079, 4.354, 2.309], [-1.539, 5.442, 2.309], [-3.079, 8.708, 2.309], [-4.618, 5.442, 2.309], [-9.236, 8.708, 2.309], [-7.696, 9.796, 2.309], [0.0, 4.354, 2.309], [1.539, 5.442, 2.309], [-4.618, 10.884, 3.848], [-6.157, 7.619, 3.848], [-1.539, 6.531, 3.848], [-3.079, 3.265, 3.848], [-4.618, 6.531, 3.848], [-3.079, 7.619, 3.848], [-7.696, 10.884, 3.848], [-6.157, 11.973, 3.848], [-1.539, 2.177, 3.848], [0.0, 3.265, 3.848], [-6.145, 8.713, 5.407], [-4.612, 9.817, 5.435], [-3.085, 4.365, 5.378], [-1.54, 5.446, 5.396], [-3.086, 8.711, 5.41], [-4.626, 5.444, 5.388], [-9.235, 8.698, 5.397], [-7.69, 9.777, 5.379], [0.004, 4.354, 5.362], [1.536, 5.432, 5.358], [0.014, 3.196, 6.841], [-1.544, 2.172, 6.881], [-3.083, 3.271, 6.91], [-4.638, 6.52, 6.942], [-7.679, 10.838, 6.927], [-1.54, 6.535, 6.95], [-6.167, 11.972, 6.949], [-3.096, 7.609, 6.963], [-6.137, 7.646, 6.978], [-4.607, 10.926, 7.018], [0.069, 4.296, 8.305], [1.497, 5.437, 8.345], [-3.122, 4.414, 8.422], [-1.48, 5.428, 8.447], [-4.671, 5.427, 8.471], [-7.712, 9.768, 8.492], [3.014, 4.382, 8.525], [-6.113, 8.761, 8.538], [-3.138, 8.701, 8.544], [-4.605, 9.909, 8.609], [0.454, 6.463, 9.764], [-4.58, 6.836, 9.923], [-7.156, 11.032, 9.922], [-1.428, 4.415, 10.331], [-4.457, 10.676, 10.654], [-6.155, 8.563, 11.266], [-3.914, 4.412, 11.362], [-2.418, 6.579, 11.435], [1.061, 4.273, 11.404], [-0.424, 2.134, 11.412], [-8.617, 8.55, 12.414], [-3.6, 8.706, 12.48], [0.083, 6.483, 12.64], [-7.133, 10.776, 12.638], [-5.056, 6.464, 12.67], [-1.452, 4.299, 12.904], [-6.096, 8.613, 13.982], [1.114, 4.291, 14.045], [-4.061, 4.278, 14.043], [-4.56, 10.808, 13.951], [-0.436, 2.096, 14.07], [-2.517, 6.475, 14.092], [-5.059, 6.45, 15.4], [-7.097, 10.798, 15.334], [0.064, 6.469, 15.404], [-8.657, 8.635, 15.359], [-1.472, 4.29, 15.493], [-3.53, 8.636, 15.372], [-4.547, 10.805, 16.69], [-0.443, 2.101, 16.762], [-2.515, 6.468, 16.793], [-6.081, 8.622, 16.73], [1.088, 4.29, 16.758], [-4.05, 4.286, 16.822], [-3.522, 8.628, 18.131], [-8.646, 8.633, 18.114], [-1.48, 4.283, 18.181], [-7.112, 10.815, 18.026], [0.058, 6.464, 18.158], [-5.073, 6.458, 18.154], [-6.086, 8.62, 19.439], [1.075, 4.295, 19.442], [-4.063, 4.276, 19.565], [-4.539, 10.814, 19.444], [-0.474, 2.097, 19.501], [-2.517, 6.443, 19.54]]}, "structure_relaxed_in_r2scan": {"lattice_angstrom": [[3.079, 4.354, 0.0], [-9.236, 8.707, 0.0], [2.074, 0.054, 36.631]], "species": ["Al", "Ta", "Ta", "Ta", "Al", "Al", "Al", "Al", "Al", "Al", "Al", "Al", "Ta", "Al", "Al", "Al", "C", "Si", "Si", "Si", "C", "C", "C", "Si", "C", "Si", "Si", "C", "C", "C", "Si", "Si", "Si", "C", "Si", "C", "C", "Si", "Si", "Si", "C", "C", "Si", "C", "Si", "C", "Si", "C", "C", "C", "Si", "C", "Si", "Si", "C", "Si", "Si", "C", "Si", "C", "Si", "C", "Si", "C", "Si", "C", "Si", "C", "Si", "C", "Si", "C", "Si", "C", "Si", "C", "Si", "C", "Si", "C", "Si", "C", "Si", "C", "Si", "C", "Si", "C", "Si", "C", "Si", "C", "Si", "C", "Si", "C", "Si", "C", "Si", "C", "Si", "C", "Si", "C", "Si", "C", "Si", "C", "Si", "C", "Si", "C", "Si", "C", "Si", "C", "Si", "C", "Si", "C", "Si", "C", "Si", "C", "Si", "C", "Si", "C", "Si", "C", "Si", "C", "Si", "C", "Si", "C", "C", "Si", "C", "Si", "Si", "Si", "C", "C", "C", "Si", "Si", "C", "Si", "C", "C", "C", "Si", "Si", "Si", "C", "Al", "Al", "Al", "Ta", "Al", "Al", "Al", "Al", "Al", "Al", "Al", "Al", "Ta", "Ta", "Ta", "Al", "Al", "Al", "Al", "Al", "Al", "Al", "Al", "Al", "Al", "Ta", "Ta", "Ta", "Al", "Al", "Al", "Al", "Al", "Al", "Al", "Al", "Al", "Ta", "Ta", "Ta", "Al", "Al", "Al", "Al", "Al", "Al"], "cartesian_positions_angstrom": [[0.065, 2.021, -15.987], [-3.553, 4.188, -15.747], [-5.618, 8.501, -15.743], [1.599, 4.211, -15.741], [-2.125, 6.443, -15.536], [-4.036, 10.627, -15.456], [-8.12, 8.617, -14.492], [-6.663, 10.733, -14.526], [-0.909, 4.292, -14.581], [-2.418, 2.131, -14.432], [-4.658, 6.304, -14.333], [-2.924, 8.416, -13.763], [0.095, 2.19, -13.399], [-5.582, 8.91, -12.993], [-3.005, 4.65, -13.009], [1.985, 4.228, -12.88], [-3.068, 7.742, -11.69], [-1.613, 6.528, -11.622], [-4.57, 6.591, -11.625], [-4.681, 10.937, -11.608], [-6.155, 7.617, -11.582], [-3.138, 3.26, -11.559], [0.068, 3.205, -11.511], [-1.594, 2.251, -11.491], [-6.188, 12.014, -11.429], [-7.582, 10.848, -11.38], [-3.068, 8.773, -10.106], [-4.594, 5.482, -10.06], [-1.552, 5.426, -10.045], [-4.624, 9.82, -10.025], [-0.001, 4.342, -10.009], [-3.103, 4.346, -10.019], [-6.133, 8.674, -10.004], [1.519, 5.455, -9.987], [-0.005, 0.019, -9.947], [-7.674, 9.745, -9.922], [-3.068, 7.647, -8.536], [-1.545, 6.535, -8.498], [-4.602, 6.549, -8.5], [-4.617, 10.886, -8.474], [-0.003, 3.262, -8.463], [-3.088, 3.272, -8.47], [-1.554, 2.188, -8.451], [-6.147, 7.61, -8.46], [1.549, 2.179, -8.426], [-6.16, 11.978, -8.426], [-3.071, 8.716, -6.963], [-4.61, 5.454, -6.949], [-1.544, 5.448, -6.943], [-4.616, 9.795, -6.932], [-3.083, 4.36, -6.933], [1.537, 5.446, -6.918], [-0.004, 4.36, -6.926], [-6.152, 8.705, -6.926], [-7.695, 9.794, -6.903], [0.0, 0.003, -6.904], [-4.615, 10.882, -5.389], [-6.156, 7.618, -5.387], [-1.541, 6.534, -5.396], [-3.08, 3.27, -5.391], [-4.615, 6.533, -5.398], [-3.076, 7.626, -5.406], [-7.695, 10.887, -5.377], [-6.156, 11.971, -5.376], [-1.542, 2.182, -5.383], [-0.001, 3.269, -5.388], [-6.157, 8.708, -3.848], [-4.618, 9.796, -3.848], [-3.079, 4.354, -3.848], [-1.539, 5.442, -3.848], [-3.079, 8.708, -3.848], [-4.618, 5.442, -3.848], [-9.236, 8.708, -3.848], [-7.696, 9.796, -3.848], [0.0, 4.354, -3.848], [1.539, 5.442, -3.848], [-4.618, 10.884, -2.309], [-6.157, 7.619, -2.309], [-1.539, 6.531, -2.309], [-3.079, 3.265, -2.309], [-4.618, 6.531, -2.309], [-3.079, 7.619, -2.309], [-7.696, 10.884, -2.309], [-6.157, 11.973, -2.309], [-1.539, 2.177, -2.309], [0.0, 3.265, -2.309], [-6.157, 8.708, -0.77], [-4.618, 9.796, -0.77], [-3.079, 4.354, -0.77], [-1.539, 5.442, -0.77], [-3.079, 8.708, -0.77], [-4.618, 5.442, -0.77], [-9.236, 8.708, -0.77], [-7.696, 9.796, -0.77], [0.0, 4.354, -0.77], [1.539, 5.442, -0.77], [-4.618, 10.884, 0.77], [-6.157, 7.619, 0.77], [-1.539, 6.531, 0.77], [-3.079, 3.265, 0.77], [-4.618, 6.531, 0.77], [-3.079, 7.619, 0.77], [-7.696, 10.884, 0.77], [-6.157, 11.973, 0.77], [-1.539, 2.177, 0.77], [0.0, 3.265, 0.77], [-6.157, 8.708, 2.309], [-4.618, 9.796, 2.309], [-3.079, 4.354, 2.309], [-1.539, 5.442, 2.309], [-3.079, 8.708, 2.309], [-4.618, 5.442, 2.309], [-9.236, 8.708, 2.309], [-7.696, 9.796, 2.309], [0.0, 4.354, 2.309], [1.539, 5.442, 2.309], [-4.618, 10.884, 3.848], [-6.157, 7.619, 3.848], [-1.539, 6.531, 3.848], [-3.079, 3.265, 3.848], [-4.618, 6.531, 3.848], [-3.079, 7.619, 3.848], [-7.696, 10.884, 3.848], [-6.157, 11.973, 3.848], [-1.539, 2.177, 3.848], [0.0, 3.265, 3.848], [-6.143, 8.72, 5.404], [-4.609, 9.821, 5.435], [-3.092, 4.366, 5.374], [-1.541, 5.439, 5.388], [-3.085, 8.71, 5.406], [-4.627, 5.447, 5.387], [-9.232, 8.705, 5.393], [-7.686, 9.785, 5.379], [0.01, 4.358, 5.362], [1.538, 5.444, 5.362], [0.025, 3.216, 6.856], [-1.54, 2.198, 6.879], [-3.095, 3.281, 6.912], [-4.643, 6.525, 6.933], [-7.67, 10.848, 6.923], [-1.54, 6.525, 6.928], [-6.162, 11.994, 6.941], [-3.092, 7.606, 6.959], [-6.135, 7.657, 6.968], [-4.607, 10.946, 7.011], [0.117, 4.322, 8.313], [1.513, 5.486, 8.36], [-3.133, 4.436, 8.412], [-1.469, 5.393, 8.431], [-4.678, 5.442, 8.475], [-7.692, 9.79, 8.499], [3.019, 4.403, 8.525], [-6.107, 8.766, 8.536], [-3.152, 8.708, 8.536], [-4.606, 9.921, 8.6], [0.445, 6.429, 9.796], [-4.542, 6.831, 9.927], [-7.113, 11.086, 9.904], [-1.45, 4.393, 10.32], [-4.457, 10.613, 10.676], [-6.178, 8.496, 11.256], [-3.957, 4.341, 11.367], [-2.446, 6.503, 11.503], [1.036, 4.23, 11.419], [-0.424, 2.116, 11.402], [-8.643, 8.479, 12.352], [-3.649, 8.651, 12.475], [0.068, 6.425, 12.653], [-7.144, 10.705, 12.642], [-5.078, 6.396, 12.686], [-1.472, 4.24, 12.905], [-6.106, 8.558, 13.988], [1.096, 4.227, 14.056], [-4.069, 4.233, 14.062], [-4.579, 10.754, 13.947], [-0.447, 2.035, 14.067], [-2.532, 6.422, 14.127], [-5.087, 6.412, 15.414], [-7.103, 10.736, 15.342], [0.051, 6.422, 15.448], [-8.67, 8.578, 15.345], [-1.482, 4.24, 15.508], [-3.537, 8.585, 15.39], [-4.558, 10.758, 16.708], [-0.448, 2.058, 16.773], [-2.518, 6.422, 16.819], [-6.092, 8.576, 16.747], [1.083, 4.238, 16.762], [-4.052, 4.243, 16.835], [-3.523, 8.577, 18.151], [-8.659, 8.59, 18.091], [-1.498, 4.25, 18.197], [-7.115, 10.763, 18.036], [0.056, 6.42, 18.182], [-5.081, 6.413, 18.18], [-6.083, 8.573, 19.47], [1.073, 4.254, 19.432], [-4.069, 4.242, 19.599], [-4.543, 10.766, 19.458], [-0.469, 2.061, 19.511], [-2.517, 6.406, 19.567]]}}, {"contact_face": "(103)", "contact_strains_percent": [3.4, -5.5], "area_angstrom2": 53.6, "formula": "C52Al32Si54Ta10", "electron_barrier_eV": 0.63, "hole_barrier_eV": 1.59, "interface_energy_J_per_m2": 2.46, "rough_electron_barriers_at_the_semiconductors_upper_and_lower_faces_from_the_field_in_its_middle_eV": [0.53, 0.73], "k_mesh": [4, 4, 1], "largest_force_eV_per_angstrom": 0.113, "relaxation_settled": true, "thickest_mixed_layer_angstrom": 0.5, "contact_atoms": 42, "contact_atoms_over_3.6_angstrom_from_the_semiconductors": 22, "structure_from_the_learned_potential": {"lattice_angstrom": [[6.157, 4.354, 0.0], [-6.157, 4.354, 0.0], [-4.221, -0.7, 33.459]], "species": ["Al", "Al", "Al", "Al", "Al", "Al", "Ta", "Al", "Ta", "Al", "Si", "Al", "Si", "Si", "Al", "C", "Si", "Si", "C", "C", "Si", "C", "Si", "C", "C", "Si", "C", "Si", "C", "C", "Si", "Si", "Si", "C", "Si", "C", "Si", "C", "Si", "C", "Si", "C", "Si", "C", "Si", "C", "Si", "C", "Si", "C", "Si", "C", "Si", "C", "Si", "C", "Si", "C", "Si", "C", "Si", "C", "Si", "C", "Si", "C", "Si", "C", "Si", "C", "Si", "C", "Si", "C", "Si", "C", "Si", "C", "Si", "C", "Si", "C", "Si", "C", "Si", "C", "Si", "C", "Si", "C", "Si", "C", "Si", "C", "Si", "C", "C", "Si", "Si", "Si", "C", "C", "C", "Si", "C", "Si", "C", "Si", "C", "Si", "Si", "C", "Si", "C", "Si", "Si", "C", "C", "Al", "Al", "Al", "Al", "Ta", "Ta", "Al", "Al", "Al", "Al", "Al", "Al", "Ta", "Ta", "Al", "Al", "Al", "Al", "Al", "Al", "Ta", "Ta", "Al", "Al", "Al", "Al", "Al", "Al", "Ta", "Ta"], "cartesian_positions_angstrom": [[-0.62, 1.392, -13.733], [2.378, 3.618, -13.619], [-2.045, 5.716, -13.166], [-4.793, 3.816, -13.077], [-0.22, 3.703, -12.672], [3.07, 6.015, -12.641], [4.743, 3.653, -12.049], [0.524, 6.128, -11.54], [1.61, 1.684, -11.484], [-1.23, 1.664, -10.812], [-1.955, 5.785, -10.596], [-3.215, 3.609, -10.452], [2.87, 4.043, -10.194], [0.278, 8.476, -10.156], [0.148, 4.001, -10.089], [1.576, 5.42, -10.028], [1.533, 2.209, -8.531], [1.553, 6.453, -8.464], [0.043, 7.606, -8.481], [-3.113, 3.211, -8.469], [-1.555, 6.599, -8.43], [3.069, 3.313, -8.435], [-1.553, 2.212, -8.398], [-0.022, 3.232, -8.343], [-4.609, 5.437, -6.99], [-3.081, 4.345, -6.986], [-1.542, 5.449, -6.943], [0.016, 0.002, -6.951], [4.62, 5.416, -6.916], [1.529, 5.433, -6.895], [3.068, 4.365, -6.907], [-0.004, 4.359, -6.895], [1.543, 6.54, -5.383], [-0.002, 3.261, -5.368], [-1.542, 6.534, -5.39], [-3.076, 3.276, -5.403], [-1.54, 2.178, -5.384], [3.076, 3.26, -5.383], [1.539, 2.173, -5.408], [0.002, 7.625, -5.398], [-3.079, 4.354, -3.848], [1.539, 5.442, -3.848], [0.0, 0.0, -3.848], [-1.539, 5.442, -3.848], [0.0, 4.354, -3.848], [-1.539, 1.088, -3.848], [3.079, 4.354, -3.848], [1.539, 1.088, -3.848], [-1.539, 6.531, -2.309], [-3.079, 3.265, -2.309], [1.539, 2.177, -2.309], [0.0, 7.619, -2.309], [1.539, 6.531, -2.309], [0.0, 3.265, -2.309], [-1.539, 2.177, -2.309], [3.079, 3.265, -2.309], [-6.157, 4.354, -0.77], [-1.539, 5.442, -0.77], [3.079, 4.354, -0.77], [1.539, 1.088, -0.77], [-3.079, 4.354, -0.77], [1.539, 5.442, -0.77], [0.0, 4.354, -0.77], [-1.539, 1.088, -0.77], [1.539, 2.177, 0.77], [0.0, 7.619, 0.77], [-1.539, 2.177, 0.77], [3.079, 3.265, 0.77], [-1.539, 6.531, 0.77], [-3.079, 3.265, 0.77], [1.539, 6.531, 0.77], [0.0, 3.265, 0.77], [3.079, 4.354, 2.309], [1.539, 1.088, 2.309], [0.0, 4.354, 2.309], [-1.539, 1.088, 2.309], [-6.157, 4.354, 2.309], [-1.539, 5.442, 2.309], [-3.079, 4.354, 2.309], [1.539, 5.442, 2.309], [-1.539, 2.177, 3.848], [3.079, 3.265, 3.848], [1.539, 6.531, 3.848], [0.0, 3.265, 3.848], [1.539, 2.177, 3.848], [0.0, 7.619, 3.848], [-1.539, 6.531, 3.848], [-3.079, 3.265, 3.848], [-0.002, 4.348, 5.396], [-1.536, 1.098, 5.409], [-3.081, 4.357, 5.377], [1.538, 5.433, 5.389], [3.088, 4.356, 5.397], [-4.619, 5.445, 5.385], [-0.004, -0.001, 5.387], [-1.541, 5.436, 5.382], [-3.086, 3.261, 6.894], [1.544, 2.196, 6.915], [1.54, 6.521, 6.921], [-1.543, 6.508, 6.923], [-0.013, 7.609, 6.922], [3.092, 3.262, 6.946], [0.006, 3.273, 6.957], [-1.546, 2.184, 6.978], [1.507, 1.091, 8.421], [-0.046, 0.052, 8.432], [-1.547, 5.384, 8.466], [-3.156, 4.296, 8.455], [1.591, 5.441, 8.498], [3.128, 4.331, 8.51], [0.022, 4.353, 8.518], [-1.567, 1.133, 8.552], [1.772, 6.842, 9.849], [0.07, 7.691, 9.903], [-1.33, 6.48, 9.965], [1.457, 2.096, 9.992], [3.079, 3.127, 10.055], [0.099, 3.426, 10.155], [-1.612, 2.243, 10.346], [1.839, 4.439, 11.056], [-5.351, 4.282, 11.551], [-2.699, 6.498, 11.879], [-0.733, 4.456, 12.16], [2.506, 6.603, 12.322], [4.262, 4.595, 12.828], [0.956, 2.275, 12.865], [-0.117, 6.72, 13.274], [-3.195, 4.498, 13.427], [1.687, 4.572, 13.916], [-1.414, 2.455, 13.991], [-2.655, 6.82, 14.509], [-5.734, 4.614, 14.514], [-0.821, 4.697, 15.072], [2.213, 6.824, 15.129], [0.976, 2.55, 15.686], [4.044, 4.738, 15.68], [-3.354, 4.784, 16.251], [-0.303, 6.96, 16.233], [1.507, 4.828, 16.864], [-1.565, 2.652, 16.853], [3.296, 2.713, 17.424], [0.253, 0.523, 17.379], [-1.046, 4.902, 17.985], [2.104, 7.123, 17.997], [0.755, 2.781, 18.59], [3.894, 4.986, 18.54], [-0.425, 7.174, 18.966], [-3.539, 5.08, 19.209]]}, "structure_relaxed_in_r2scan": {"lattice_angstrom": [[6.157, 4.354, 0.0], [-6.157, 4.354, 0.0], [-4.186, -0.704, 33.511]], "species": ["Al", "Al", "Al", "Al", "Al", "Al", "Ta", "Al", "Ta", "Al", "Si", "Al", "Si", "Si", "Al", "C", "Si", "Si", "C", "C", "Si", "C", "Si", "C", "C", "Si", "C", "Si", "C", "C", "Si", "Si", "Si", "C", "Si", "C", "Si", "C", "Si", "C", "Si", "C", "Si", "C", "Si", "C", "Si", "C", "Si", "C", "Si", "C", "Si", "C", "Si", "C", "Si", "C", "Si", "C", "Si", "C", "Si", "C", "Si", "C", "Si", "C", "Si", "C", "Si", "C", "Si", "C", "Si", "C", "Si", "C", "Si", "C", "Si", "C", "Si", "C", "Si", "C", "Si", "C", "Si", "C", "Si", "C", "Si", "C", "Si", "C", "C", "Si", "Si", "Si", "C", "C", "C", "Si", "C", "Si", "C", "Si", "C", "Si", "Si", "C", "Si", "C", "Si", "Si", "C", "C", "Al", "Al", "Al", "Al", "Ta", "Ta", "Al", "Al", "Al", "Al", "Al", "Al", "Ta", "Ta", "Al", "Al", "Al", "Al", "Al", "Al", "Ta", "Ta", "Al", "Al", "Al", "Al", "Al", "Al", "Ta", "Ta"], "cartesian_positions_angstrom": [[-0.647, 1.399, -13.784], [2.353, 3.62, -13.631], [-2.059, 5.736, -13.204], [-4.854, 3.805, -13.106], [-0.252, 3.685, -12.686], [3.082, 6.001, -12.633], [4.733, 3.638, -12.061], [0.501, 6.106, -11.551], [1.637, 1.633, -11.461], [-1.262, 1.644, -10.81], [-1.926, 5.798, -10.602], [-3.151, 3.612, -10.422], [2.895, 4.084, -10.172], [0.234, 8.501, -10.13], [0.166, 3.969, -10.09], [1.571, 5.428, -10.025], [1.537, 2.213, -8.53], [1.558, 6.462, -8.45], [0.044, 7.615, -8.479], [-3.104, 3.206, -8.448], [-1.552, 6.605, -8.432], [3.071, 3.321, -8.432], [-1.543, 2.189, -8.399], [-0.017, 3.228, -8.334], [-4.607, 5.439, -6.982], [-3.083, 4.344, -6.975], [-1.544, 5.45, -6.943], [0.018, 0.006, -6.936], [4.622, 5.412, -6.902], [1.528, 5.435, -6.893], [3.069, 4.37, -6.9], [-0.004, 4.362, -6.896], [1.544, 6.54, -5.381], [-0.003, 3.264, -5.37], [-1.543, 6.534, -5.389], [-3.074, 3.275, -5.398], [-1.538, 2.178, -5.382], [3.075, 3.26, -5.383], [1.539, 2.178, -5.406], [0.003, 7.622, -5.394], [-3.079, 4.354, -3.848], [1.539, 5.442, -3.848], [0.0, 0.0, -3.848], [-1.539, 5.442, -3.848], [0.0, 4.354, -3.848], [-1.539, 1.088, -3.848], [3.079, 4.354, -3.848], [1.539, 1.088, -3.848], [-1.539, 6.531, -2.309], [-3.079, 3.265, -2.309], [1.539, 2.177, -2.309], [0.0, 7.619, -2.309], [1.539, 6.531, -2.309], [0.0, 3.265, -2.309], [-1.539, 2.177, -2.309], [3.079, 3.265, -2.309], [-6.157, 4.354, -0.77], [-1.539, 5.442, -0.77], [3.079, 4.354, -0.77], [1.539, 1.088, -0.77], [-3.079, 4.354, -0.77], [1.539, 5.442, -0.77], [0.0, 4.354, -0.77], [-1.539, 1.088, -0.77], [1.539, 2.177, 0.77], [0.0, 7.619, 0.77], [-1.539, 2.177, 0.77], [3.079, 3.265, 0.77], [-1.539, 6.531, 0.77], [-3.079, 3.265, 0.77], [1.539, 6.531, 0.77], [0.0, 3.265, 0.77], [3.079, 4.354, 2.309], [1.539, 1.088, 2.309], [0.0, 4.354, 2.309], [-1.539, 1.088, 2.309], [-6.157, 4.354, 2.309], [-1.539, 5.442, 2.309], [-3.079, 4.354, 2.309], [1.539, 5.442, 2.309], [-1.539, 2.177, 3.848], [3.079, 3.265, 3.848], [1.539, 6.531, 3.848], [0.0, 3.265, 3.848], [1.539, 2.177, 3.848], [0.0, 7.619, 3.848], [-1.539, 6.531, 3.848], [-3.079, 3.265, 3.848], [-0.006, 4.349, 5.394], [-1.538, 1.095, 5.405], [-3.08, 4.358, 5.371], [1.535, 5.433, 5.387], [3.085, 4.355, 5.396], [-4.62, 5.444, 5.385], [-0.006, -0.003, 5.387], [-1.543, 5.439, 5.383], [-3.087, 3.265, 6.882], [1.538, 2.197, 6.911], [1.54, 6.524, 6.916], [-1.546, 6.509, 6.925], [-0.014, 7.608, 6.925], [3.088, 3.26, 6.944], [0.002, 3.275, 6.951], [-1.55, 2.184, 6.966], [1.501, 1.092, 8.415], [-0.052, 0.052, 8.435], [-1.549, 5.385, 8.475], [-3.162, 4.293, 8.44], [1.583, 5.452, 8.491], [3.116, 4.346, 8.492], [0.019, 4.356, 8.51], [-1.572, 1.131, 8.538], [1.77, 6.842, 9.848], [0.07, 7.701, 9.918], [-1.348, 6.503, 9.961], [1.455, 2.092, 9.977], [3.06, 3.142, 10.054], [0.099, 3.404, 10.138], [-1.607, 2.245, 10.317], [1.849, 4.434, 11.072], [-5.339, 4.271, 11.593], [-2.712, 6.449, 11.862], [-0.713, 4.462, 12.184], [2.552, 6.614, 12.322], [4.251, 4.585, 12.82], [0.965, 2.3, 12.874], [-0.092, 6.7, 13.319], [-3.158, 4.478, 13.474], [1.698, 4.582, 13.898], [-1.388, 2.444, 13.99], [-2.681, 6.816, 14.506], [-5.727, 4.627, 14.513], [-0.814, 4.698, 15.092], [2.207, 6.829, 15.135], [0.975, 2.564, 15.701], [4.045, 4.743, 15.66], [-3.345, 4.781, 16.264], [-0.292, 6.961, 16.254], [1.525, 4.841, 16.896], [-1.555, 2.645, 16.881], [3.29, 2.709, 17.442], [0.257, 0.525, 17.398], [-1.014, 4.902, 18.012], [2.11, 7.126, 18.026], [0.775, 2.779, 18.611], [3.913, 4.977, 18.519], [-0.428, 7.18, 19.03], [-3.532, 5.068, 19.257]]}}], "notes_on_the_results": {"notes": ["the search could add or remove atoms at the chemical potentials given, as if from a reservoir, and the interface energy includes what that gained; had the two crystals been their only source, with pure elements left over, the same cells would give 2.69 J/m², or less if those elements reacted in turn"]}, "run_times": ["structure search with the learned potential PET-MAD, 2 runs (148 to 202 atoms): 523 to 767 s each on 16 vCPUs (AMD EPYC, Intel Xeon).", "r²SCAN relaxation in our DFT code, 2 runs (148 to 202 atoms): 54 to 310 s each on 16 vCPUs (AMD EPYC).", "r²SCAN single point in our DFT code (202 atoms): 718 s on 16 vCPUs (Intel Xeon).", "r²SCAN single point in our DFT code (148 atoms): 71 s on 16 vCPUs (AMD EPYC)."]}